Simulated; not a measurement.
{"formula": "CaZn2As2", "space_group": "P-3m1", "property": "vacancy", "of": {"defect": "As vacancy", "charge": 0}, "method": {"name": "r²SCAN supercell, relaxed in a fixed cell", "program": "dft", "known_error": "In 25 pure metals the vacancy's energy was 0.3 eV from the measured one on average and up to 1.1 eV off, and five vacancies other than O's in compounds with a gap were 0.2 to 1.1 eV too low; no alloy or metallic compound was checked, and of magnetic compounds only two oxides, whose O vacancies were 0.3 and 0.9 eV too high."}, "notes": ["It is in a supercell of 60 atoms that repeats every 10.8 Å.", "In the compound the chemical potential of As is at most its element's, and wherever it is lower, the vacancy costs less by as much.", "Only the neutral defect was calculated, though in a crystal with a gap a charged one may cost less."], "structure": {"cell": {"a": 4.146, "c": 6.99}, "sites": [["Ca", "1a", 0, 0, 0], ["Zn", "2d", "1/3", "2/3", 0.3691], ["As", "2d", "1/3", "2/3", 0.7404]], "relaxed_in": "r²SCAN", "starting_structure": "a measured one from the Crystallography Open Database"}, "values": {"formation_energy_with_its_atom_put_in_its_element_eV": 3.43, "the_same_with_no_atom_moved_eV": 3.71, "element_as": "black As (space group Cmce, not its usual form)", "change_of_net_moment_muB": 1.0}, "ground_state": {"method": "r²SCAN", "program": "dft", "energy_above_hull_meV_per_atom": 0, "magnetic_order": "none"}, "notes_on_the_results": {"notes": ["Relaxing moves the nearest atoms: 4 Zn by 0.13 to 0.57 Å inwards; 3 Ca by 0.05 Å outwards.", "The crystal's gap in r²SCAN is 0.87 eV, and the vacancy leaves 1.0 electrons in levels about 0.1 eV under the conduction band. In so small a cell, the vacancy's energy can lie 0.5 eV from a lone one's.", "A learned potential (PET-OMat) gave DFT its first guess, and found no other low minimum by pushing the atoms around this vacancy. From the undistorted crystal, DFT reached the same energy.", "The remaining notes are on the crystal's structure and ground state.", "At its size, the gap in r²SCAN is typically 20 to 40% too narrow, by our tests, and can be under half the real one."]}, "run_times": {"this_property": ["The learned potential PET-OMat, relaxations of a supercell with a vacancy (59 atoms, 1 defect position): 51 s on 16 vCPUs (AMD EPYC).", "r²SCAN relaxation in a fixed cell, 5 runs (3×3×3 k-mesh): from 45 s (60 atoms, 4 steps) to 1.8 min (59 atoms, spin-polarised, 5 steps) on 16 vCPUs (AMD EPYC), summing to 6.6 min.", "r²SCAN single point, 6 runs (59 atoms, spin-polarised): from 58 s (3×3×3 k-mesh) to 1.7 min (50 k-points) on 16 vCPUs (AMD EPYC), summing to 7.2 min.", "r²SCAN single point, 2 runs (5 atoms): 5 s (324 k-points) and 7 s (600 k-points) on 4 vCPUs (Intel Xeon 6975P-C).", "Together these used 3.9 vCPU-hours.", "Its runs, timed or not, include those on the perfect crystal, but not any shared ones behind its element's energy."]}}